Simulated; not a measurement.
{"formula": "BaGa4O7", "space_group": "P6_3/m", "property": "Seebeck coefficient against doping and temperature", "of": {"carriers": "holes"}, "method": {"name": "Boltzmann equation at a constant relaxation time, on r²SCAN's bands with spin–orbit coupling", "program": "The DFT code and BoltzTraP2 26.3.1", "known_error": "In our only tests with gaps over 1 eV in r²SCAN, on three oxides and TiCoSb, whose gaps reach 2.2 eV, it fell short of all 14 measured coefficients, typically by a third. Our checks add no k-points between the lines that a note describes, so a value can occasionally be off by several times what they show, above all where many bands cross near an edge, as in a supercell."}, "notes": ["Each mass is that of one parabolic band with as many holes and the same conductivity or Seebeck coefficient.", "The values without an axis are for grains of all orientations side by side.", "While one sign of carrier conducts, the coefficient depends on how the relaxation time changes with energy, and not on its length. The second set of values has scattering in proportion to the density of states, which in doped crystals missed measurements by more, nearly always falling short, and sometimes had the wrong sign.", "Doping only moves the Fermi level in the static crystal's bands, which is crude at 10²¹ per cm³. Phonon drag and polarons are left out, and whether the crystal can be so doped or so heated isn't calculated.", "The remaining notes are on the crystal's structure and ground state.", "The gap in r²SCAN is typically 20 to 30% too narrow, by our tests."], "caution": "Some of these results are doubtful; see the notes after them.", "structure": {"cell": {"a": 5.08, "c": 13.707}, "sites": [["Ba", "2c", "1/3", "2/3", 0.25], ["Ga", "4e", 0, 0, 0.115], ["Ga", "4f", "1/3", "2/3", 0.5067], ["O", "2a", 0, 0, 0.25], ["O", "12i", 0.0076, 0.3557, 0.081]], "relaxed_in": "r²SCAN", "starting_structure": "a guess, made by putting other elements into another crystal's structure, and relaxing or resizing it with learned potentials"}, "values": {"net_doping_per_cm3": [1e+18, 1e+19, 1e+20, 1e+21], "seebeck_coefficient_microvolt_per_K": {"300 K": [746, 547, 350, 162], "600 K": [830, 632, 434, 239], "900 K": [878, 679, 481, 285]}, "seebeck_coefficient_with_scattering_by_density_of_states_microvolt_per_K": {"300 K": [692, 494, 297, 112], "600 K": [781, 583, 385, 190], "900 K": [836, 638, 440, 244]}, "seebeck_coefficient_by_axis_microvolt_per_K": {"a": {"300 K": [745, 546, 349, 161], "600 K": [824, 625, 427, 232], "900 K": [869, 671, 472, 275]}, "c": {"300 K": [757, 559, 362, 183], "600 K": [null, null, null, null], "900 K": [null, null, null, null]}}, "conductivity_over_relaxation_time_1e18_per_ohm_m_s": {"300 K": [0.011, 0.11, 1.1, 9.4], "600 K": [0.0065, 0.065, 0.64, 5.9], "900 K": [0.0046, 0.046, 0.45, 4.3]}, "conductivity_over_relaxation_time_by_axis_1e18_per_ohm_m_s": {"a": {"300 K": [0.016, 0.15, 1.5, 13], "600 K": [0.0088, 0.088, 0.87, 8.0], "900 K": [0.006, 0.06, 0.59, 5.6]}, "c": {"300 K": [0.0023, 0.023, 0.23, 1.9], "600 K": [null, null, null, null], "900 K": [null, null, null, null]}}, "fermi_level_below_the_valence_band_top_eV": {"300 K": [-0.17, -0.11, -0.05, 0.02], "600 K": [-0.4, -0.28, -0.16, -0.04], "900 K": [-0.65, -0.48, -0.3, -0.11]}, "conductivity_mass_in_electron_masses": {"300 K": [2.5, 2.5, 2.6, 3.0], "600 K": [4.4, 4.4, 4.4, 4.7], "900 K": [6.2, 6.2, 6.2, 6.5]}, "seebeck_mass_in_electron_masses": {"300 K": [7.1, 7.0, 7.0, 6.8], "600 K": [6.8, 6.8, 6.8, 6.7], "900 K": [6.5, 6.5, 6.5, 6.5]}, "highest_power_factor_over_relaxation_time_1e10_W_per_m_K2_s": {"300 K": 25, "600 K": 34, "900 K": 35}, "doping_at_that_power_factor_per_cm3": {"300 K": 8e+20, "600 K": 1e+21, "900 K": 1e+21}, "seebeck_coefficient_at_that_power_factor_microvolt_per_K": {"300 K": 177, "600 K": 239, "900 K": 285}, "gap_of_these_bands_eV": 3.82}, "ground_state": {"method": "r²SCAN", "program": "dft", "energy_above_hull_meV_per_atom": 0, "magnetic_order": "none"}, "notes_on_the_results": {"notes": ["The bands have a gap of 3.82 eV, against a gap of 3.82 eV without spin–orbit coupling.", "The sums count the calculated bands' states within 1.2 eV of the band edges, with BoltzTraP2's limit on the Fermi function's argument (fd._FD_XMAX) set to 60. For the second set, our script finds the mean squared velocity at each energy in bins of 0.005 meV, on up to eight randomly shifted k-meshes.", "BoltzTraP2 interpolated the bands from 154 k-points that symmetry leaves distinct, and misses further points near the edges by about 3 meV. The crystal's lattice planes lie up to 13.7 Å apart, so each k-point near a band edge was put on a line of 12 across the zone, at right angles to those planes. As a check, the sums were repeated with lines of half as many, and with a Fourier series that is smoother from one line to the next, each time with other random shifts. That changes the given tables of Seebeck coefficients and conductivities by 5% or less, with a coefficient's size taken as at least 86 μV/K and at most 500. Any that it changes by over 5%, or doesn't give, is null, as is an axis's coefficient wherever its conductivity is. So is any mass or power factor that rests on one, or itself changes by over 10%, or whose best doping isn't settled.", "The highest power factor is sought among the dopings of 10¹⁷ to 10²¹ per cm³ that give the coefficient the carriers' own sign, and leave the Fermi level within 0.5 eV of the gap. At 600 and 900 K it is still rising at one of those limits.", "The remaining notes are on the crystal's structure and ground state.", "Learned potentials relaxed some other structures of this formula and put them higher, and DFT didn't calculate them, so one may still be lower."]}, "run_times": {"this_property": ["r²SCAN+SOC single point with band energies, 4 runs (24 atoms, 50 k-points): from 19 s (bands at 9 k-points) to 74 s (bands at 90 k-points) on 16 vCPUs, summing to 2.8 min.", "BoltzTraP2, band interpolation and Boltzmann transport, 3 runs (24 atoms, 20 bands): from 26 s to 33 s (both of those: 154 irreducible k-points) on 4 vCPUs (AMD EPYC), summing to 89 s.", "Together these used 50 vCPU-minutes."]}}